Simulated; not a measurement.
{"formula": "Y3Au3Sb4", "space_group": "I-43d", "property": "surface energy and band edges", "of": {"face": "(2 1 1)", "terminations": ["Sb, with Y at 0.51 Å beneath it as cut", "Au, with Sb at 0.11 Å beneath it as cut"]}, "method": {"name": "r²SCAN on a slab, with HSE06 for the band edges that are marked so", "program": "dft", "known_error": "In our tests on ten faces, ionisation energies were on average 0.4 eV off in HSE06 and 0.8 in r²SCAN, and up to 1.1 and 1.7 too low (MgO), and seven faces' affinities 0.3 and 0.4 eV off on average, and up to 0.9 and 1.2; the surface energy is untested."}, "notes": ["The band edges given are the crystal's own.", "The surface stress is rough: in our test on one face of a metal, it went from 0.8 to 1.9 N/m with the mesh and the thickness.", "The cut breaks 16.6 Y–Sb (3.39 to 3.47 Å) and 6.7 Au–Sb (2.78 Å) bonds per nm², besides 6.7 Y–Au (3.03 Å) contacts, for the two new faces together.", "The slab's two sides differ, so its energy and stress are their means, and any pair of numbers is in the order of the terminations.", "The slab is bare and stoichiometric. A learned potential (PET-OMat) chose its cut and starting positions, from which r²SCAN relaxed it, with its middle held. A reconstruction may have been missed.", "The values leave out spin–orbit coupling."], "caution": "Some of these results are doubtful; see the notes after them.", "values": {"mean_surface_energy_J_per_m2": 0.96, "ionisation_energy_eV": [4.5, 5.18], "electron_affinity_eV": [3.71, 4.39], "ionisation_energy_hse06_eV": [4.62, 5.32], "electron_affinity_hse06_eV": [3.65, 4.35], "work_function_eV": [4.03, 4.71], "mean_tensile_surface_stress_averaged_over_directions_N_per_m": 1.3, "outer_atoms_move_out_from_slab_middle_A": [{"Sb": 0.0}, {"Au": -0.33}]}, "structure": {"cell": {"a": 9.908}, "sites": [["Y", "12a", 0.375, 0, 0.25], ["Au", "12b", 0.875, 0, 0.25], ["Sb", "16c", 0.0867, 0.0867, 0.0867]], "relaxed_in": "r²SCAN", "starting_structure": "a measured one from the Crystallography Open Database", "slab": {"atoms": 100, "thickness_A": 20.2, "surface_cell": {"a": 8.58, "b": 14.01, "gamma": 90.0}}}, "ground_state": {"method": "r²SCAN", "program": "dft", "energy_above_hull_meV_per_atom": 0, "magnetic_order": "none"}, "notes_on_the_results": {"notes": ["The slab has no gap, because its faces have states of their own or charge passes between them. Moments or a larger reconstruction could open a gap and lower the energy.", "HSE06 was run on a mesh that is coarse for a slab with no gap, so its band edges are less sure.", "Another cut of this face, which the learned potential puts about as low or lower, wasn't calculated to the end or failed a check.", "The remaining notes are on the crystal's structure and ground state.", "Without spin–orbit coupling, a narrow gap in r²SCAN of a compound of Sb, Te, Hg or Tl can be too wide as well as too narrow."]}, "run_times": {"this_property": ["The learned potential PET-OMat, first guess at the structure, which DFT may not use (20 atoms): 9 s on 4 vCPUs (AMD EPYC).", "The learned potential PET-OMat, screening and relaxations of candidate slabs, 3 runs (at most 128 atoms): from 99 s (1 face) to 4.4 min (7 faces) on 16 vCPUs (AMD EPYC), summing to 7.7 min.", "r²SCAN single point, 26 runs: from 31 s (20 atoms, 72 k-points) to 6.2 min (100 atoms, 28 k-points, cell with vacuum) on 16 vCPUs (AMD EPYC), summing to 60 min.", "r²SCAN single point, 3 runs: from 46 s (20 atoms, 63 k-points) to 57 s (40 atoms, 4 k-points, cell with vacuum) on 4 vCPUs (AMD EPYC), summing to 2.7 min.", "r²SCAN relaxation in a fixed cell, 13 runs (cell with vacuum): from 53 s (40 atoms, 9 k-points, 7 steps) to 7.3 min (100 atoms, 15 k-points, 7 steps) on 16 vCPUs (AMD EPYC), summing to 43 min.", "HSE06 single point with band energies (20 atoms, 32 k-points, bands at 1 k-point): 1.8 min on 16 vCPUs (AMD EPYC).", "r²SCAN single point with band energies (20 atoms, 32 k-points, bands at 1 k-point): 14 s on 4 vCPUs (AMD EPYC).", "r²SCAN single point with band energies, 2 runs (cell with vacuum): 2.8 min (60 atoms, 16 k-points, bands at 20 k-points) and 4.2 min (100 atoms, 9 k-points, bands at 14 k-points) on 16 vCPUs (AMD EPYC).", "HSE06 single point, 5 runs (cell with vacuum): from 67 s (40 atoms, 4 k-points) to 9.3 min (60 atoms, 9 k-points) on 16 vCPUs (AMD EPYC), summing to 28 min.", "Together these used 39 vCPU-hours.", "These runs were for 6 cuts of its faces together."]}}